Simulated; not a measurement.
{"formula": "CeRuH4", "space_group": "Cmcm", "property": "Bader charges", "method": {"name": "r²SCAN, with Bader's analysis of the density", "program": "our DFT code", "known_error": "In our tests on over 100 crystals, our DFT code's and VASP's mean charges of an element differed by 0.01 e in the median, and by about 0.3 e at most, in perchlorates, where our DFT code's match a calculation with all the electrons."}, "notes": ["Sites are numbered by element in the order of the structure's list, and are given only where an element's atoms differ by 0.05 e or more.", "A Bader charge is not an oxidation state: in a salt it's usually smaller, and in an alloy it also counts how the atoms share the space.", "Our own script averages the atoms' charges, and gives any maximum of the density on a bond between two like atoms of a non-metal or metalloid to those atoms.", "Electrons between the atoms, as in an electride, count as an atom's unless the density has a maximum there.", "The remaining notes are on the crystal's structure and ground state.", "r²SCAN leaves the 4f electron of trivalent Ce at the Fermi level, which can make an insulator a metal. A partly filled 4f shell has several states in r²SCAN, and a calculation can end in one that is up to 0.1 eV per atom above the lowest.", "r²SCAN can give a metal moments that are too large, or that the real one lacks, and can choose the wrong order."], "caution": "The crystal's structure or ground state is in some doubt; see the notes after the results.", "structure": {"cell": {"a": 3.927, "b": 12.286, "c": 4.971}, "sites": [["Ce", "4c", 0, 0.371, 0.25], ["Ru", "4c", 0, 0.0978, 0.25], ["H", "4a", 0, 0, 0], ["H", "4c", 0, 0.5951, 0.25], ["H", "8f", 0, 0.194, 0.0095]], "relaxed_in": "r²SCAN", "starting_structure": "a calculated one from the Alexandria database"}, "values": {"mean_charges_e": {"Ce": 1.79, "Ru": -0.03, "H": -0.44}, "charges_of_unlike_sites_e": {"H1": -0.44, "H2": -0.4, "H3": -0.46}, "mean_basin_volumes_Å3": {"Ce": 19.1, "Ru": 17.5, "H": 5.8}}, "ground_state": {"method": "r²SCAN", "program": "our DFT code", "energy_above_hull_meV_per_atom": 10, "magnetic_order": "ferromagnetic", "kind_of_order_is_decided_in_this_method": false}, "notes_on_the_results": {"notes": ["The remaining notes are on the crystal's structure and ground state.", "The crystal lies 10 meV per atom above another structure of this formula, one from Alexandria in space group Cmcm, which starts out like this one and relaxes to a lower minimum.", "The magnetic order is undecided, since the states that were compared may fill their orbitals differently.", "An earlier run with moments ended about 11 meV per atom below the ground state that is given, in a state of the electrons that the final runs didn't find again. So the crystal's energy is probably too high by about that, and the differences between its magnetic orders are in doubt."]}, "run_times": {"this_property": ["Our DFT code, r²SCAN single point with Bader charges (12 atoms, 756 k-points, spin-polarised): 84 s on 16 vCPUs (Intel Xeon)."]}}